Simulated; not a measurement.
{"material": "amorphous Si₃₆As₂₈Se₃₆", "nominal_atomic_percent": {"As": 28.0, "Se": 36.0, "Si": 36.0}, "how_its_cells_were_made": "A learned potential (a NEP) cooled 6 melts of about 100 atoms (starting temperature 1200 K) at 0.7 K/ps, under 0.3 GPa, and another, PET-MAD, annealed them. VASP, in r²SCAN+rVV10 without spin, then relaxed each glass's atoms and volume at 0 K. The melts were cooled under a load, which was chosen to bring six trial glasses near their measured densities. So fast a quench leaves more disorder than a real glass has, and the composition may really crystallise or unmix.", "cell": "Number 1 of 6. One cell's values scatter about the glass's.", "atoms_in_the_cell": {"As": 28, "Se": 36, "Si": 36}, "structure": {"method": "A learned potential's quench, last relaxed in r²SCAN+rVV10 by our DFT code.", "cubic_cell_side_angstrom": 14.046, "positions_angstrom": {"As": [[6.69, 4.31, 2.11], [2.79, 11.89, 4.91], [12.89, 13.61, 11.1], [7.79, 3.54, 9.34], [9.89, 4.91, 9.13], [3.62, 12.92, 2.81], [5.53, 13.75, 4.13], [13.51, 13.31, 4.9], [8.65, 5.4, 12.73], [0.66, 13.1, 0.93], [5.85, 7.6, 0.98], [9.33, 3.41, 5.61], [3.69, 10.68, 13.75], [4.31, 5.11, 13.43], [4.95, 2.58, 1.91], [13.58, 2.84, 5.73], [0.57, 10.16, 11.89], [10.37, 4.15, 3.51], [1.71, 14.02, 5.72], [11.81, 7.24, 11.61], [5.13, 5.85, 10.02], [9.97, 4.2, 0.47], [1.72, 2.48, 2.14], [4.81, 2.1, 4.37], [1.82, 3.71, 5.64], [7.05, 11.5, 1.76], [1.61, 7.48, 0.45], [1.6, 5.41, 9.2]], "Se": [[3.09, 9.02, 9.65], [9.71, 6.76, 7.61], [8.22, 13.81, 10.0], [10.56, 2.33, 11.42], [2.57, 12.75, 10.36], [13.81, 5.73, 3.04], [5.54, 11.94, 7.95], [7.18, 1.98, 13.0], [6.62, 5.59, 5.78], [13.64, 8.03, 8.55], [6.74, 9.98, 12.04], [3.64, 5.64, 3.23], [6.08, 13.24, 0.39], [7.62, 0.77, 6.7], [3.59, 2.03, 9.1], [3.63, 7.02, 6.49], [9.93, 6.51, 3.85], [8.93, 11.24, 7.33], [6.47, 9.35, 5.17], [11.06, 13.15, 2.43], [9.31, 12.38, 12.97], [0.87, 4.77, 12.72], [12.78, 4.68, 7.07], [12.72, 9.76, 1.28], [2.94, 1.46, 12.79], [9.44, 8.81, 0.28], [10.39, 8.89, 10.45], [0.05, 1.51, 10.35], [11.02, 1.44, 8.17], [13.82, 9.45, 5.34], [13.13, 2.3, 13.97], [2.69, 10.22, 7.63], [8.52, 1.22, 2.42], [13.44, 11.77, 8.29], [6.61, 8.38, 8.51], [3.76, 9.29, 3.1]], "Si": [[8.09, 2.9, 0.94], [12.88, 13.0, 13.42], [4.71, 10.99, 1.83], [8.08, 10.59, 13.83], [10.94, 9.2, 12.6], [3.93, 6.92, 11.89], [3.39, 4.13, 10.06], [7.56, 12.95, 8.0], [13.41, 2.15, 2.22], [12.72, 3.83, 3.71], [2.25, 0.94, 10.64], [10.79, 13.71, 0.22], [10.84, 3.59, 7.42], [6.56, 5.5, 0.04], [5.02, 8.78, 13.12], [0.58, 11.3, 4.23], [0.39, 11.99, 10.35], [6.9, 10.24, 7.23], [10.85, 2.08, 13.67], [6.33, 0.65, 2.14], [1.66, 4.51, 3.39], [0.41, 9.89, 7.51], [12.66, 10.64, 13.2], [8.91, 5.71, 5.75], [3.4, 6.87, 8.74], [8.47, 3.29, 11.62], [2.32, 9.51, 1.26], [8.75, 1.47, 8.58], [0.54, 10.91, 1.9], [1.6, 6.54, 11.35], [2.81, 3.66, 12.28], [13.93, 8.15, 10.86], [2.43, 1.79, 4.34], [5.85, 7.59, 6.5], [3.62, 6.59, 1.13], [13.23, 13.93, 2.64]]}}, "density": {"method": "The volume that VASP's r²SCAN+rVV10 gave after the learned potential's quench.", "known_error": "It was about 4% under the measured density in 32 chalcogenide glasses and films.", "g_per_cm3": 3.57}, "thermal_conductivity": {"method": "Calculated by the harmonic theory of Allen and Feldman, in r²SCAN+rVV10 without spin, by our plane-wave PAW DFT code. That relaxed the cell's atoms again at its volume, to 0.003 eV/Å, and found its force constants by perturbation theory, at 300 eV and Γ. They were interpolated to 4×4×4 wavevectors, with the long-ranged forces of the Born charges. A mode's diffusivity sums its couplings to the others by the heat flux, and we gave that sum's delta function a Gaussian's standard deviation of 0.58 meV, which is four spacings of the lower half of the modes. The modes have Bose–Einstein statistics, and the structure is frozen at every temperature. Anharmonicity, the long free paths of sound waves, any electrons' heat and a film's interfaces are left out.", "known_error": "It usually reads low, and it failed its check on changes. For about 35 chalcogenide glasses and films at room temperature, it gave a median of about 0.75 of the measured value, and 0.6 to 1.15 for eight in ten. Most bulk selenides read about 0.7, as did Ge₂Sb₂Te₅, the best-measured film, while one laboratory's films and two Te-rich glasses mostly read high. It followed the changes among bulk Ge–Ga–Se glasses, but among like tellurides it did worse than assuming none. Other temperatures are unchecked, and many such glasses soften or crystallise below 600 K.", "at_300_k_w_per_m_k": 0.186, "along_x_y_and_z_at_300_k_w_per_m_k": [0.197, 0.222, 0.14], "by_temperature_w_per_m_k": {"100 K": 0.151, "150 K": 0.168, "200 K": 0.177, "250 K": 0.183, "300 K": 0.186, "400 K": 0.19, "500 K": 0.192, "600 K": 0.193}}, "dielectric_response": {"method": "Perturbation theory in r²SCAN+rVV10 by our DFT code, on one shifted k-point, with the ions' part from the harmonic modes at Γ. One soft mode can dominate that part in a cell.", "known_error": "These weren't checked against measurements, and defect levels in a quenched cell's gap can inflate them. In 99 chalcogenide cells the electronic constant was a median 6% above that of a method in VASP, and the static one 9%.", "electronic_dielectric_constant": 6.87, "static_dielectric_constant": 8.39, "mean_born_charges_e": {"As": -0.45, "Se": -1.28, "Si": 1.63}}, "run_times": ["r²SCAN+rVV10 relaxation, perturbation theory with a field and Allen–Feldman sums in our DFT code (100 atoms): 777 s on 16 vCPUs (AMD EPYC)."]}